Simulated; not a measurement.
{"formula": "ScRu3C", "space_group": "Pm-3m", "property": "electron–phonon coupling and superconductivity", "method": {"name": "Harmonic phonons and their coupling to the electrons by linear response in r²SCAN, without spin–orbit coupling, and then the isotropic Eliashberg equations, with an assumed μ* of 0.13, the conventional value (arXiv:cond-mat/9604124), which we take at the phonons' root mean square energy", "program": "dft", "known_error": "In our tests on 39 superconductors it gave 0.3 to 5.5 times the measured transition temperature, and typically 1.3 times, on 20 its λ was typically 1.5 times the value inferred from experiment, and a few metals that hardly superconduct, or don't, got transitions of up to 12 K."}, "notes": ["The mesh of phonons stands for a supercell 12 Å wide. The electrons' smearing of 0.4 eV, with which the phonons were calculated, can hide a weak charge-density wave. For the sums over the Fermi surface, the phonons and their coupling were interpolated onto a much denser mesh.", "A transition temperature of zero means that none was found down to 0.1 K."], "caution": "Some of these results are doubtful; see the notes after them.", "structure": {"cell": {"a": 4.056}, "sites": [["Sc", "1a", 0, 0, 0], ["Ru", "3c", 0, 0.5, 0.5], ["C", "1b", 0.5, 0.5, 0.5]], "relaxed_in": "r²SCAN", "starting_structure": "a calculated one from the Materials Project"}, "values": {"electron_phonon_coupling_lambda": 0.22, "lambda_by_the_element_that_moves": {"Sc": 0.02, "Ru": 0.18, "C": 0.01}, "three_lowest_branches_share_of_lambda_percent": 25, "most_strongly_coupled_share_of_the_zone_that_gives_half_of_lambda_percent": 43, "superconducting_temperature_K": 0.0, "superconducting_temperature_at_other_mu_star_K": {"0.10": 0, "0.16": 0}, "superconducting_temperature_anisotropic_K": 0.0, "sommerfeld_coefficient_with_phonon_enhancement_mJ_per_K2_per_mol_of_formula_units": 6.2, "states_of_both_spins_at_fermi_level_per_eV_per_atom": 0.43, "plasma_energy_eV": 4.4, "root_mean_square_fermi_speed_1e6_m_per_s": 0.48, "coupling_weighted_logarithmic_mean_phonon_energy_meV": 21, "coupling_weighted_root_mean_square_phonon_energy_meV": 27, "lambda_times_mean_square_phonon_energy_meV2": 160, "phonon_energy_below_which_half_of_lambda_lies_meV": 19, "highest_phonon_energy_meV": 91}, "ground_state": {"method": "r²SCAN", "program": "dft", "energy_above_hull_meV_per_atom": 0, "magnetic_order": "none"}, "notes_on_the_results": {"notes": ["The density of states is averaged over much less than 0.1 eV, and a mean over that range differs from it.", "With an eighth of the points on the mesh for the Fermi surface, λ comes out within 1%. The full mesh's density of states is within 3% of the converged one. The phonons' own mesh wasn't refined. The phonons were calculated directly at none of the wavevectors that would double the primitive cell, so an instability there could be missed."]}, "run_times": {"this_property": ["r²SCAN single point, 2 runs (5 atoms): 5 s (128 k-points) and 9 s (1,372 k-points) on 4 vCPUs (AMD EPYC).", "r²SCAN relaxation (5 atoms, 9×9×9 k-mesh, 2 steps): 7 s on 4 vCPUs (AMD EPYC).", "r²SCAN DFPT electron–phonon coupling with its ground state, Boltzmann resistivity and Eliashberg equations (5 atoms, 9×9×9 k-mesh, 3×3×3 q-mesh, 24×24×24 fine k- and q-mesh): 14 min on 16 vCPUs (AMD EPYC).", "Together these used 3.6 vCPU-hours."]}}